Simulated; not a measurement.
{"series": "Crystals of M(thd)2(thf)4 (thd is CC(C)(C)C(=O)C=C([O-])C(C)(C)C; thf is C1CCOC1)", "what_changes": "the metal M, or the crystal's form", "about": "These values are gathered from the members' own records, and the series may have further members that aren't given here. A pair of members is compared in the methods that have both. The methods disagree on it if two put it in opposite orders, each by more than any stated margin, and it's otherwise too close to tell if one is within that margin. Signs are counted likewise. A percentage is null where the mean size is within the margin. Agreement between methods doesn't show that they're right.", "quantities": [{"quantity": "the static energy of sublimation, in kJ/mol", "methods_and_checks": ["Plane-wave PAW DFT in VASP 6.6.1, at 520 eV, without spin–orbit coupling. rev-vdW-DF2 relaxed the crystal, with its cell and in its starting symmetry unless a mode at Γ proved clearly unstable, and the free molecule. r²SCAN-D4, r²SCAN+rVV10 and, in all but the dearest crystals, PBE0-D4 are single points on those structures. The compound is taken to stay this crystal and to evaporate whole: melting, other crystal forms, the loss of a ligand and decomposition weren't calculated, so a value doesn't show that it can be sublimed. In a check against measurements, rev-vdW-DF2 met our marks for enthalpies and temperatures, but missed our mark for changes between like compounds. They're mostly halides, carbonyls, cyclopentadienyls and β-diketonates, with no amide or alkoxide. Some vibrations, single points and gases' shapes were redone after its first scores. On 69 measured crystals the enthalpy's mean error was 13% in rev-vdW-DF2, 13% in r²SCAN-D4, 19% in r²SCAN+rVV10 and 11% in PBE0-D4, with biases of +8%, +3%, +17% and +3%. Part of that is the measurements', as two of one compound differ by 13% on average, in the 39 that have several. In rev-vdW-DF2 the change between 92 like pairs was off by 14 kJ/mol (81% of its mean size), with the right sign in 40 of the 53 changes of 10 kJ/mol or more. On 29, the kelvins at which a measured pressure is reached were off by 8%, 12%, 8% and 12%, in that order of methods, and the pressures by a mean 1.0, 1.6, 1.0 and 1.7 powers of ten. For the 16 metal-organics, hypothetical packings included, log10 of the calculated pressure over the measured one averaged +1.2, +1.9, +0.1 and +2.4, and 9 M(acac)3's entropies of sublimation were 12 to 20% too high, which r²SCAN+rVV10's high enthalpies offset. Hypothetical packings were off by 24% in 25 enthalpies and 15% in 6 temperatures, in rev-vdW-DF2. The worst temperature, ZrBr4's, was off by -44%."], "members": [{"member": "Sr(thd)2(thf)4 in C2/c, COD 4320903", "rev-vdW-DF2": 202.9, "r²SCAN-D4": 175.3, "r²SCAN+rVV10": 210.1, "PBE0-D4": 161.9}, {"member": "Ba(thd)2(thf)4 in C2/c, COD 4320902", "rev-vdW-DF2": 196.1, "r²SCAN-D4": 171.2, "r²SCAN+rVV10": 203.8, "PBE0-D4": 158.7}], "agreement": {"margin": 2.0, "all methods": {"on_each_member's_sign": {"agree": 2, "disagree": 0}, "on_each_pair's_order": {"agree": 1, "disagree": 0}}, "r²SCAN-D4 against rev-vdW-DF2": {"on_each_member's_sign": {"agree": 2, "disagree": 0}, "on_each_pair's_order": {"agree": 1, "disagree": 0}, "mean_difference": -26.2, "mean_absolute_difference_as_percent_of_the_mean_size": 13.2, "mean_absolute_difference_in_changes_between_members_as_percent_of_their_mean_size": 39.7}, "r²SCAN+rVV10 against rev-vdW-DF2": {"on_each_member's_sign": {"agree": 2, "disagree": 0}, "on_each_pair's_order": {"agree": 1, "disagree": 0}, "mean_difference": 7.45, "mean_absolute_difference_as_percent_of_the_mean_size": 3.7, "mean_absolute_difference_in_changes_between_members_as_percent_of_their_mean_size": 7.4}, "PBE0-D4 against rev-vdW-DF2": {"on_each_member's_sign": {"agree": 2, "disagree": 0}, "on_each_pair's_order": {"agree": 1, "disagree": 0}, "mean_difference": -39.2, "mean_absolute_difference_as_percent_of_the_mean_size": 19.6, "mean_absolute_difference_in_changes_between_members_as_percent_of_their_mean_size": 52.9}}}]}